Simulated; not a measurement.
{"formula": "ZrCoRuAl", "space_group": "F-43m", "property": "orbital make-up of the electronic states", "method": {"name": "r²SCAN, with Löwdin's projections of the states", "program": "our DFT code", "known_error": "In our tests on 61 crystals, our DFT code and VASP agreed within 0.05 eV on a centre and 1 point on a share nine times in ten, but another choice of orbitals often changes a share by 10 to 60% of itself, and typically moves a centre by 0.1 eV, or by 0.3 for an early metal's d and 0.7 for a metal's p."}, "notes": ["Our DFT code projects the states on free atoms' orbitals, made orthogonal by Löwdin's method, and our own script averages over energy, so counts and shares are approximate.", "A shell's centre is the mean energy of the middle 80% of its filled states, over all its element's atoms, and its marks are the means around their 10% and 90% points. Its count includes its share of the bonds, so a formally empty shell has one too.", "Energies are from the valence-band top, and states are counted down to −12 eV, or −17 for Zr 4d and Al 3p. A shell may have gaps between its marks, so its centre is a mean and needn't be a level. Weight in a distant band can pull a mark far out, and the centre too.", "The shares of the highest filled and the lowest empty state are means over any states that are degenerate with them. Those within 0.3 eV can differ, since a flatter band nearby can outweigh that state.", "The rest of the states lies in shells that aren't named, such as most elements' outer s, or in no orbital, as between the atoms. Most metals' empty p shells aren't projected on, so their neighbours' counts and shares take in part of that weight.", "The remaining notes are on the crystal's structure and ground state.", "r²SCAN puts the magnetic metals Cr, Fe and Co too low in energy beside many of their compounds, so one that has been made can seem unstable, most of all where that element is among its competing phases.", "r²SCAN can choose the wrong magnetic order, or give one to a crystal that really has none."], "caution": "The crystal's structure or ground state is in some doubt; see the notes after the results.", "values": {"filled_shells": {"Zr 4d": {"electrons_per_atom": 3.1, "centre_eV": -2.94, "lower_mark_eV": -5.5, "upper_mark_eV": -1.1}, "Co 3d": {"electrons_per_atom": 7.9, "centre_eV": -1.93, "lower_mark_eV": -3.3, "upper_mark_eV": -1.0}, "Ru 4d": {"electrons_per_atom": 7.5, "centre_eV": -2.59, "lower_mark_eV": -4.5, "upper_mark_eV": -1.2}, "Al 3p": {"electrons_per_atom": 2.3, "centre_eV": -3.34, "lower_mark_eV": -5.3, "upper_mark_eV": -1.0}}, "shares_within_0.3_eV_of_the_valence_band_top_percent": {"Al 3p": 37, "Co 3d": 20, "Ru 4d": 19, "Zr 4d": 14, "the rest": 11}, "shares_within_0.3_eV_of_the_conduction_band_bottom_percent": {"Co 3d": 49, "Ru 4d": 28, "Zr 4d": 14, "Al 3p": 7, "the rest": 3}, "shares_of_the_highest_filled_state_percent": {"Al 3p": 64, "Ru 4d": 15, "Co 3d": 11, "the rest": 10}, "shares_of_the_lowest_empty_state_percent": {"Co 3d": 64, "Ru 4d": 30, "Zr 4d": 4, "Al 3p": 1, "the rest": 1}}, "structure": {"cell": {"a": 6.148}, "sites": [["Zr", "4a", 0, 0, 0], ["Co", "4c", 0.25, 0.25, 0.25], ["Ru", "4d", 0.75, 0.75, 0.75], ["Al", "4b", 0.5, 0.5, 0.5]], "relaxed_in": "r²SCAN", "starting_structure": "a calculated one from the Open Quantum Materials Database"}, "ground_state": {"method": "r²SCAN", "program": "our DFT code", "energy_above_hull_meV_per_atom": 22, "magnetic_order": "antiferromagnetic", "kind_of_order_is_decided_in_this_method": false}, "notes_on_the_results": {"notes": ["The remaining notes are on the crystal's structure and ground state.", "The magnetic order is undecided, since the lowest states are too close to rank with confidence. Only some starts reach its moments, and DFT often gives such a metal moments that the real one lacks, so this one's may not be real.", "Calculated moments can open a gap as narrow as this crystal's in one that is really a metal, as r²SCAN's do in TaSe₂, though a real gap may also be wider."]}, "run_times": {"this_property": ["Our DFT code, r²SCAN single point with density of states (8 atoms, 10×10×10 k-mesh, 15×15×15 k-mesh for the density of states, spin-polarised): 65 s on 16 vCPUs (AMD EPYC)."]}}